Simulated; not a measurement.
{"formula": "PtSc6Se5", "space_group": "C2/m", "property": "plasma frequency and Fermi velocity", "method": {"name": "r²SCAN", "program": "The DFT code and BoltzTraP2 26.3.1", "known_error": "In our tests on 28 metals, its plasma frequencies missed the measured ones by 13% in the median and were mostly too high, most of all in the magnets Fe and FeSn, at 1.7 and 2.6 times the measured."}, "notes": ["BoltzTraP2 interpolated the bands from 1686 irreducible k-points. The sums over the Fermi surface are at 300 K, without spin–orbit coupling. The plasma frequency is Drude's, unscreened. All electrons are taken to have one mean free path λ, which isn't calculated. Correlations that make electrons heavier are left out."], "caution": "Some of these results are doubtful; see the notes after them.", "values": {"plasma_frequency_eV": 1.4, "rms_fermi_velocity_1e5_m_per_s": 2.54, "resistivity_times_mean_free_path_1e-16_ohm_m2": 68.1, "lowest_plasma_frequency_eV": 1.34, "highest_plasma_frequency_eV": 1.5, "resistivity_times_mean_free_path_along_best_axis_1e-16_ohm_m2": 58.2, "resistivity_times_mean_free_path_along_worst_axis_1e-16_ohm_m2": 75.5}, "structure": {"cell": {"a": 6.741, "b": 11.674, "c": 6.734, "beta": 109.53}, "sites": [["Pt", "2a", 0, 0, 0], ["Sc", "4i", 0.2358, 0, 0.7602], ["Sc", "8j", 0.2356, 0.1578, 0.2366], ["Se", "2d", 0, 0.5, 0.5], ["Se", "4g", 0, 0.3343, 0], ["Se", "4h", 0, 0.1738, 0.5]], "relaxed_in": "r²SCAN", "starting_structure": "a calculated one from the Alexandria database"}, "ground_state": {"method": "r²SCAN", "program": "dft", "energy_above_hull_meV_per_atom": 2, "magnetic_order": "none"}, "notes_on_the_results": {"notes": ["The plasma frequency is 1.50 eV at 3° from the normal to the bc plane, 1.36 along b and 1.34 at 3° from c, with a root mean square of 1.40. On their own k-mesh, these sums have 0.24 states per eV and atom at the Fermi level.", "The resistivity times λ is 58.2 × 10⁻¹⁶ Ω m² at 14° from the normal to the bc plane, 73.6 along b and 75.5 at 14° from c, with a harmonic mean of 68.1.", "In this method it has few carriers, whose number rests on a slight overlap of the bands, so these figures are only rough."]}, "run_times": {"this_property": ["r²SCAN single point with band energies, 7 runs (12 atoms, 192 k-points): from 15 s (bands at 94 k-points) to 65 s (bands at 1,686 k-points) on 16 vCPUs (AMD EPYC), summing to 3.8 min.", "BoltzTraP2, band interpolation and Boltzmann transport, 4 runs (12 atoms, 6 bands): from 3 s (94 irreducible k-points) to 13 s (1,686 irreducible k-points) on 4 vCPUs (AMD EPYC), summing to 23 s.", "Together these used 63 vCPU-minutes."]}}